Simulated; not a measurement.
{"title": "Selective deposition: binding and first reactions of Mo(CO)₆ [hexacarbonylmolybdenum] on dried amorphous SiO₂, with strained, exposed Si and 1.4 free OH per nm²", "notation": "A star marks what is bound to the surface. CO is carbonyl.", "series": [{"series": "Selective deposition: Mo(CO)₆ [hexacarbonylmolybdenum] on each surface", "what_changes": "the surface"}, {"series": "Selective deposition: each precursor on dried amorphous SiO₂, with strained, exposed Si and 1.4 free OH per nm²", "what_changes": "the precursor"}], "method": {"slab": "The slab was cut from a glass that the learned potential PET-MAD-S 1.6 quenched from the melt, and that r²SCAN+rVV10 relaxed to zero stress. Its lower part is held, and the cut bonds there are capped with H or OH. That potential chose which silanols to condense, and annealed the top, and r²SCAN+rVV10 then chose among several forms. For this record DFT relaxed all but the 34 held atoms of the slab's 95 (Si₂₉H₈O₅₈), in a periodic cell of 12.05 by 12.04 Å at 91° (1.45 nm²) that is 30 Å high.", "dft": "Plane-wave PAW DFT, with a cutoff of 540 eV (around which the plane waves fade out), the Γ point alone, Gaussian smearing of 0.01 eV and a dipole correction. Each gas is one molecule in a box, at the same cutoff. Structures were converged on r²SCAN+rVV10's own forces, to 0.03 eV/Å unless a doubt says otherwise, by our optimiser, in which a learned potential only chooses the next point. Each energy is then a single point with a search for lower electronic states, magnetic ones included. The values in HSE06-D3(BJ), optB88-vdW, rev-vdW-DF2 and ωB97M-V are such single points on r²SCAN+rVV10's structures, and not those methods' own minima or saddles.", "search_for_poses": "Poses of the whole molecule were proposed by the learned potential PET-MAD-S 1.6.0 and another learned potential, from 240 starts and by brief heating. DFT relaxed 6 of the lowest. The bound state is the lowest that stayed whole, of those and of the reactions' own starts, and a lower one may exist.", "search_for_reactions": "The sorts of reaction were chosen by rule, from the molecule's groups and the face's sites. Each was searched with the potential PET-MAD (PET-MAD-S 1.6, learned from r²SCAN without spin), with D3(BJ) added, from many docked starts at a few sites of each kind and from the lowest poses, by climbing from half-made bonds and by driving them. A second search with a learned potential proposed further paths. DFT followed the likeliest paths of the likeliest sorts, going by their tops and by how firmly their products are held. A product is its own path's, and a lower one may lie at another site. A saddle has a negative curvature in DFT, and was followed down on both sides. No barrier was searched for between the gas, the bound state and a path's own start. A lower path, or another reaction altogether, may exist.", "warnings": "The optimiser's points go through the program's interface for dynamics, which can warn of a trajectory's energy whenever the search jumps to an unrelated structure. A real change of electronic state at a given structure shows against its single point, and is then listed as a doubt.", "states": "All of these are r²SCAN+rVV10's, unless a key names another method. An atom's number is its place in the cell, and a bonded neighbour is any atom within about 1.3 times the sum of the covalent radii, which at a saddle can be a mere contact. Energies count from the surface before the step, with any arriving gas far away. An imaginary wavenumber is from DFT's curvature along a direction that the optimiser's model gave, so its size is a lower limit. A slab's gap and edges are those of the whole thin slab at its k-points, surface states and underside included, so they aren't the material's own. Where a molecule has no bound empty level, its LUMO is a state of its box. The dipole is the whole cell's, and is positive where its positive end is on top. Lists of vibrations hold the other atoms still, and so can give a smaller imaginary one. Positions are those of the molecule and the atoms that hold it, with the vacuum along +z."}, "known_errors": ["This method's transition states missed our check against measurements: r²SCAN+rVV10 put 18 of 19, mostly of small molecules on silicon and metals, lower against the gas than experiments do, and was off by 0.38 eV on average (76% of their mean size, or 3.7 decades in a rate at 250 °C), and rev-vdW-DF2 by 0.30 eV (59%). A second check judged r²SCAN+rVV10's mean errors by pass marks that we fixed beforehand. Its measurements are mostly of small molecules, and its desorptions mostly of weakly bound ones, near 200 K. The 55 free-energy barriers to desorption from metals were 22% off, mostly too high, which passes, but is no better than guessing one value for all (rev-vdW-DF2 was 30% off, mostly too low, and misses). Without Au and Ag r²SCAN+rVV10's error is 32%, which would miss. The 31 on bare oxides and graphite were 18% off, which passes (rev-vdW-DF2 was 29% off, and misses). The 20 prefactors of desorption were 1.5 decades off, mostly too high, which only just passes, but is no better than guessing one value for all. The 16 free-energy barriers to a first reaction on metals were 26% off, mostly too low, which misses (rev-vdW-DF2 was 26% off, mostly too low, and misses). The 14 free-energy barriers to a layer's decomposition on metals were 51% off, mostly too high, which misses, and is no better than guessing one value for all (rev-vdW-DF2 was 50% off, and misses). The worst was four times too high, in a perfect layer that left its fragments no free site, and 3 more layers gave no value. The 10 chances that a precursor reacts at a collision were 4.2 decades off, too high in 8, which misses, and is no better than guessing one value for all (rev-vdW-DF2 was 4.0 decades off, too high in 8, and misses). About half of those references are our estimates from the dose that saturates a face, whereas the calculation is for its best site. The 12 chances that H₂ or CH₄ reacts at a collision with a metal were 1.6 decades off, too high in 12, which passes (rev-vdW-DF2 was 1.0 decades off, too high in 10, and passes). The 43 full layers' densities were 27% off, which misses. On metals the outcome was right for 42 of 43 molecules that react on heating, and 18 of 27 that leave whole, which misses. Another 5 of its slowest cases hadn't ended. No rate was checked for a precursor of Mo, Ru or Hf, on a native oxide, or for any precursor on a layer.", "In r²SCAN+rVV10, 39 bound states moved by 0.02 eV on average (1% of the binding), and by 0.2 eV at most. The tops of 34 fastest reactions moved by 0.11 eV (11% of the barrier): four were lower by 0.1 to 0.5 eV, and three were higher, the worst by 0.8 and 1.2 eV. Once a slower reaction's top fell by 0.5 eV, which made it the fastest. Both searches share their potentials and their rules for sites, so they can miss the same path.", "Outside the rates, energies are electronic ones, extrapolated to no smearing, with no zero-point, thermal or entropy terms and no spin–orbit coupling. They hold for this slab and coverage, and the slab's size wasn't varied for this case.", "The face is one ideal slab, without steps, defects or impurities other than any that its description names, and it carries one such molecule in each cell.", "These are calculated steps on ideal slabs, and no forecast of whether or where a film grows, even where the methods agree. A rule that we built on such steps called 22 of 50 published cases of selective deposition rightly (44%), where always saying “no selectivity” gets 25.", "The dried SiO₂ slab isn't in its lowest form. The values here count from the slab as it was prepared, unless they say otherwise."], "doubts": ["This is one patch of 1.5 nm² of one glass, whose sites differ from each other and from other patches'. It has strained small rings, and hollows about 5 Å deep. Its two silanols are a vicinal pair, with no hydrogen bond. One top Si is strongly flattened, and may be unusually reactive."], "binding": {"value": {"quantity": "adsorption energy, which is negative where it binds. With its sign turned it's the barrier to desorption, if none lies in the way of adsorption", "eV": {"r²SCAN+rVV10": -0.67, "HSE06-D3(BJ)": -0.78, "optB88-vdW": -0.83, "rev-vdW-DF2": -0.52, "ωB97M-V": -0.71}, "agreement": "The slab's 5 methods with dispersion agree on the sign, and span 0.31 eV, or 46% of r²SCAN+rVV10's value."}, "relaxed_poses_above_the_lowest_in_r²SCAN+rVV10_eV": "0.00, 0.00, 0.01, 0.01, 0.04, 0.33 (it reacted). These are the relaxations' own energies, before any search for a lower magnetic state.", "held_by": "no bond or hydrogen bond, going by distances", "shortest_distances_Å": {"its O to the face's Si": 3.15}, "states": {"the surface alone": {"bonded_neighbours_Å": {"Si75": "O64 1.63, O89 1.64, O80 1.66, O73 1.67", "O94": "H95 0.96, Si79 1.62"}, "bader_charges_e": {"Si75": 3.34, "O94": -1.43}, "gap_eV": {"r²SCAN+rVV10": 5.8, "HSE06-D3(BJ)": 6.91}, "band_edges_from_the_vacuum_eV": {"r²SCAN+rVV10": {"highest_filled": -8.0, "lowest_empty": -2.2}, "HSE06-D3(BJ)": {"highest_filled": -8.93, "lowest_empty": -2.02}}, "dipole_e_Å": -0.41}, "the free molecule": {"bonded_neighbours_Å": {"Mo96": "C105 2.05, C97 2.05, C103 2.05, C101 2.05, C99 2.05, C107 2.05", "O98": "C97 1.14", "C103": "O104 1.14, Mo96 2.05"}, "bader_charges_e": {"Mo96": 1.45, "O98": -1.18, "C103": 0.93}, "homo_lumo_gap_eV": {"r²SCAN+rVV10": 3.91, "HSE06-D3(BJ)": 4.64}}, "the bound molecule": {"bonded_neighbours_Å": {"Si75": "O64 1.63, O89 1.65, O80 1.66, O73 1.67", "O94": "H95 0.96, Si79 1.62", "Mo96": "C103 2.04, C99 2.05, C97 2.05, C107 2.06, C105 2.06, C101 2.06", "O98": "C97 1.14", "C103": "O104 1.15, Mo96 2.04"}, "bader_charges_e": {"Si75": 3.34, "O94": -1.43, "Mo96": 1.46, "O98": -1.19, "C103": 0.93, "sum over the atoms from the gas": -0.02}, "gap_eV": {"r²SCAN+rVV10": 3.77, "HSE06-D3(BJ)": 4.5}, "dipole_e_Å": -0.46}}, "vibrations": {"method": "r²SCAN+rVV10, harmonic, with imaginary wavenumbers written as negative", "moving_atoms": "C6MoO6", "zero_point_energy_less_the_reactants_eV": 0.02, "wavenumbers_per_cm": [2159, 2064, 2062, 2040, 2031, 2010, 620, 619, 616, 531, 531, 527, 490, 488, 482, 422, 413, 408, 390, 385, 382, 347, 345, 342, 113, 108, 105, 100, 89, 83, 79, 70, 69, 48, 43, 42, 29, 23, 16]}, "positions_Å": "O64 0.25 9.57 13.53; O73 2.48 9.58 14.87; Si75 1.20 8.60 14.43; Si79 -0.69 6.41 14.96; O80 0.05 7.84 15.36; O89 1.94 7.30 13.72; O94 -0.01 5.33 15.97; H95 -0.47 4.49 16.07; Mo96 3.61 3.94 16.77; C97 2.97 5.89 16.69; O98 2.65 6.99 16.71; C99 2.61 3.84 18.56; O100 2.03 3.80 19.54; C101 5.34 4.58 17.69; O102 6.30 4.89 18.21; C103 1.98 3.15 15.81; O104 1.11 2.64 15.28; C105 4.44 4.23 14.91; O106 4.83 4.45 13.86; C107 4.24 2.01 17.09; O108 4.53 0.95 17.38"}, "reactions": [{"sort": "loss of its CO to the gas", "equation": "Mo(CO)₆ → Mo(CO)₅* + CO", "reacting_bonds": {"where_the_path's_search_began": "at an OH bonded to one Si", "bonds_to_form": ["Mo96–O94"], "bonds_to_break": ["Mo96–C99"]}, "outcome": "One saddle was found on the path.", "values": [{"quantity": "barrier, from the bound molecule to the highest saddle", "eV": {"r²SCAN+rVV10": 1.31, "HSE06-D3(BJ)": 1.3, "optB88-vdW": 1.24, "rev-vdW-DF2": 1.3, "ωB97M-V": 1.28}, "agreement": "The slab's 5 methods with dispersion span 0.07 eV, or 5% of r²SCAN+rVV10's value."}, {"quantity": "energy of the highest saddle, from the reactants apart", "eV": {"r²SCAN+rVV10": 0.64, "HSE06-D3(BJ)": 0.53, "optB88-vdW": 0.41, "rev-vdW-DF2": 0.78, "ωB97M-V": 0.58}, "agreement": "The slab's 5 methods with dispersion agree on the sign, and span 0.37 eV, or 58% of r²SCAN+rVV10's value."}, {"quantity": "reaction energy with all the products on the surface, from the reactants apart", "eV": {"r²SCAN+rVV10": 0.24, "HSE06-D3(BJ)": 0.09, "optB88-vdW": 0.03, "rev-vdW-DF2": 0.37, "ωB97M-V": 0.11}, "agreement": "The slab's 5 methods with dispersion agree on the sign, and span 0.34 eV, or 142% of r²SCAN+rVV10's value."}, {"quantity": "reaction energy with the by-product in the gas, from the reactants apart", "eV": {"r²SCAN+rVV10": 0.58, "HSE06-D3(BJ)": 0.43, "optB88-vdW": 0.4, "rev-vdW-DF2": 0.67, "ωB97M-V": 0.4}, "agreement": "The slab's 5 methods with dispersion agree on the sign, and span 0.27 eV, or 47% of r²SCAN+rVV10's value."}, {"quantity": "desorption energy of the by-product, which includes the surface's relaxation afterwards, with no barrier searched for", "eV": {"r²SCAN+rVV10": 0.34, "HSE06-D3(BJ)": 0.34, "optB88-vdW": 0.37, "rev-vdW-DF2": 0.31, "ωB97M-V": 0.29}, "agreement": "The slab's 5 methods with dispersion agree on the sign, and span 0.08 eV, or 24% of r²SCAN+rVV10's value."}], "states": [{"state": "the path's start", "is": "a minimum", "energy_eV": -0.65, "lengths_Å": {"Mo96–O94": 3.89, "Mo96–C99": 2.04}, "bonded_neighbours_Å": {"O94": "H95 0.96, Si79 1.62", "Mo96": "C99 2.04, C103 2.05, C107 2.05, C105 2.06, C101 2.06, C97 2.06", "C99": "O100 1.15, Mo96 2.04"}, "bader_charges_e": {"O94": -1.43, "Mo96": 1.46, "C99": 0.92, "sum over the atoms from the gas": -0.02}, "gap_eV": {"r²SCAN+rVV10": 3.73, "HSE06-D3(BJ)": 4.48}, "dipole_e_Å": -0.44}, {"state": "the saddle", "is": "a saddle", "energy_eV": 0.64, "lengths_Å": {"Mo96–O94": 2.9, "Mo96–C99": 2.96}, "angles_deg": {"C99–Mo96–O94": 59}, "imaginary_wavenumber_per_cm": 102, "bonded_neighbours_Å": {"O94": "H95 0.97, Si79 1.64", "Mo96": "C105 1.93, C103 2.03, C97 2.05, C107 2.05, C101 2.06", "C99": "O100 1.13"}, "bader_charges_e": {"O94": -1.46, "Mo96": 1.42, "C99": 1.11}, "gap_eV": {"r²SCAN+rVV10": 2.52, "HSE06-D3(BJ)": 3.23}, "dipole_e_Å": -0.61}, {"state": "the path's end", "is": "a minimum", "energy_eV": 0.24, "lengths_Å": {"Mo96–O94": 2.4, "Mo96–C99": 3.84}, "bonded_neighbours_Å": {"O94": "H95 0.98, Si79 1.65, Mo96 2.40", "Mo96": "C105 1.95, C103 2.04, C107 2.04, C97 2.04, C101 2.06, O94 2.40", "C99": "O100 1.12"}, "bader_charges_e": {"O94": -1.47, "Mo96": 1.45, "C99": 1.2}, "gap_eV": {"r²SCAN+rVV10": 2.73, "HSE06-D3(BJ)": 3.47}, "dipole_e_Å": -0.66}, {"state": "the surface after the step", "is": "a minimum", "lengths_Å": {"Mo96–O94": 2.41}, "bonded_neighbours_Å": {"O94": "H95 0.96, Si79 1.66, Mo96 2.41", "Mo96": "C105 1.95, C103 2.04, C97 2.04, C107 2.05, C101 2.05, O94 2.41"}, "bader_charges_e": {"O94": -1.44, "Mo96": 1.44}, "gap_eV": {"r²SCAN+rVV10": 2.73, "HSE06-D3(BJ)": 3.43}, "band_edges_from_the_vacuum_eV": {"r²SCAN+rVV10": {"highest_filled": -6.0, "lowest_empty": -3.27}, "HSE06-D3(BJ)": {"highest_filled": -6.35, "lowest_empty": -2.92}}, "dipole_e_Å": -0.72}, {"state": "the leaving gas", "is": "a molecule of CO", "bonded_neighbours_Å": {"C99": "O100 1.13"}, "bader_charges_e": {"C99": 1.21}, "homo_lumo_gap_eV": {"r²SCAN+rVV10": 7.82, "HSE06-D3(BJ)": 9.19}}], "vibrations_at_its_top": {"method": "r²SCAN+rVV10, harmonic, with imaginary wavenumbers written as negative", "moving_atoms": "C6MoO6", "zero_point_energy_less_the_reactants_eV": -0.02, "wavenumbers_per_cm": [2151, 2108, 2053, 2023, 2005, 1987, 641, 611, 603, 564, 550, 541, 503, 481, 423, 410, 396, 385, 378, 368, 339, 270, 187, 145, 113, 110, 97, 92, 88, 75, 70, 60, 53, 49, 38, 29, 22, 15, -94]}, "positions_Å": {"the saddle": "Si79 -0.63 6.34 14.91; O94 0.20 5.20 15.74; H95 -0.11 4.29 15.65; Mo96 2.78 4.05 16.42; C97 3.82 4.21 14.66; O98 4.52 4.30 13.77; C99 0.52 2.36 15.53; O100 0.37 1.24 15.47; C101 2.87 6.10 16.64; O102 3.03 7.22 16.83; C103 3.04 2.04 16.38; O104 3.29 0.92 16.43; C105 4.52 3.97 17.25; O106 5.58 3.90 17.72; C107 1.90 3.90 18.27; O108 1.48 3.82 19.33", "the surface after the step": "Si79 -0.64 6.33 14.91; O94 0.11 5.14 15.78; H95 -0.46 4.39 15.98; Mo96 2.30 4.48 16.55; C97 3.52 4.88 14.96; O98 4.38 5.03 14.21; C101 2.66 6.39 17.21; O102 2.89 7.46 17.56; C103 1.94 2.62 15.80; O104 1.76 1.57 15.38; C105 3.98 3.85 17.30; O106 4.99 3.48 17.71; C107 1.45 3.98 18.34; O108 1.10 3.66 19.38"}}, {"sort": "a reaction in which the face's Si–O bond parts", "equation": "Mo(CO)₆ → MoC₆O₆*, with new covalent bonds", "reacting_bonds": {"where_the_path's_search_began": "as in a pose that reacted while it was relaxed", "bonds_to_form": ["O106–Si75", "C105–O80"], "bonds_to_break": ["Si75–O80"]}, "outcome": "One saddle was found on the path.", "values": [{"quantity": "barrier, from the bound molecule to the highest saddle", "eV": {"r²SCAN+rVV10": 1.4, "HSE06-D3(BJ)": 1.54, "optB88-vdW": 1.53, "rev-vdW-DF2": 1.44, "ωB97M-V": 1.6}, "agreement": "The slab's 5 methods with dispersion span 0.20 eV, or 14% of r²SCAN+rVV10's value."}, {"quantity": "energy of the highest saddle, from the reactants apart", "eV": {"r²SCAN+rVV10": 0.73, "HSE06-D3(BJ)": 0.77, "optB88-vdW": 0.7, "rev-vdW-DF2": 0.92, "ωB97M-V": 0.9}, "agreement": "The slab's 5 methods with dispersion agree on the sign, and span 0.22 eV, or 30% of r²SCAN+rVV10's value."}, {"quantity": "reaction energy with all the products on the surface, from the reactants apart", "eV": {"r²SCAN+rVV10": -0.35, "HSE06-D3(BJ)": -0.45, "optB88-vdW": -0.25, "rev-vdW-DF2": -0.07, "ωB97M-V": -0.12}, "agreement": "The slab's 5 methods with dispersion agree on the sign, and span 0.38 eV, or 109% of r²SCAN+rVV10's value."}], "notes": ["Where two minima follow each other on the path, the saddle between them wasn't located. They can differ in conformation or in bonding."], "states": [{"state": "the saddle", "is": "a saddle", "energy_eV": 0.73, "lengths_Å": {"O106–Si75": 1.9, "C105–O80": 1.83, "Si75–O80": 1.88}, "angles_deg": {"O80–Si75–O106": 72, "Si75–O80–C105": 87}, "imaginary_wavenumber_per_cm": 315, "bonded_neighbours_Å": {"Si75": "O64 1.63, O89 1.67, O73 1.68, O80 1.88, O106 1.90", "O80": "Si79 1.65, Si75 1.88", "C105": "O106 1.22, Mo96 2.05", "O106": "C105 1.22, Si75 1.90"}, "bader_charges_e": {"Si75": 3.34, "O80": -1.48, "C105": 0.89, "O106": -1.35, "sum over the atoms from the gas": -0.2}, "gap_eV": {"r²SCAN+rVV10": 3.23, "HSE06-D3(BJ)": 3.97}, "dipole_e_Å": -0.34}, {"state": "the path's end", "is": "a minimum", "energy_eV": -0.35, "lengths_Å": {"O106–Si75": 1.67, "C105–O80": 1.34, "Si75–O80": 2.88}, "bonded_neighbours_Å": {"Si75": "O73 1.62, O64 1.62, O89 1.63, O106 1.67", "O80": "C105 1.34, Si79 1.66", "C105": "O106 1.32, O80 1.34, Mo96 2.13", "O106": "C105 1.32, Si75 1.67"}, "bader_charges_e": {"Si75": 3.35, "O80": -1.46, "C105": 1.13, "O106": -1.43, "sum over the atoms from the gas": -0.25}, "gap_eV": {"r²SCAN+rVV10": 2.83, "HSE06-D3(BJ)": 3.58}, "dipole_e_Å": -0.83}]}], "rates": {"about": "Rates are by transition-state theory, from each named method's energies on r²SCAN+rVV10's structures, with a value for each temperature. The spread is the range of the methods' logarithms. rev-vdW-DF2 and optB88-vdW are close kin, so their agreement shows little. Gases are ideal, with their translation, rigid rotation, symmetry number and spin. Calculated vibrations are r²SCAN+rVV10's harmonic ones, of the whole molecule and of the surface's light atoms that it engages. A small imaginary one counts as real, and any under 50 cm⁻¹ is raised to that. Estimated vibrations come from a rule of ours, which turns a gas's rigid motions into soft vibrations and is fitted to calculated ones, so their prefactors are only typical ones. On 919 calculated states, most of them outside that fit, it misses the free energy's thermal part by 12% on average (about 13-fold in a rate at 280 °C), and by far more with bulky ligands, so it's shifted to match a like calculated state where there is one. Every site is taken to cover 0.2 nm², to match the calculated one, to ignore its neighbours and to trap each molecule that strikes it while it's empty. Desorption follows from that by detailed balance. “At once” marks a constant over kT/h, about 10¹³ s⁻¹, where this theory fails and no spread is given. A reaction's rate is how fast an unreacted site is converted for good, if that were its only reaction. A product can fall back until its by-product leaves, or until a further step uses it up, which is assumed to take a second. Only the time that a site spends unreacted is counted, so a rate can exceed that step's. The rate includes the wait for a molecule, so it can't exceed the collisions, and methods that all reach that limit may still differ on the barrier. Tunnelling, other conformers and a weakly bound molecule's free gliding are left out, so the spread isn't the whole error. These are single steps on an ideal face, and not rates of growth.", "celsius": [150, 250, 350, 450], "gas_pressure_Pa": 10, "log10_collisions_with_a_site_per_second": [4.2, 4.2, 4.1, 4.1], "the_whole_molecule": {"vibrations": "calculated", "entropy_of_adsorption_J_per_mol_K_at_250_C_and_1_bar": -177, "desorption": {"log10_prefactor_per_second_at_250_C": 17.2, "arrhenius_activation_energy_eV_at_250_C": {"r²SCAN+rVV10": 0.56, "optB88-vdW": 0.72, "HSE06-D3(BJ)": 0.66, "ωB97M-V": 0.6}, "log10_rate_constant_per_second": {"r²SCAN+rVV10": [10.5, 11.8, 12.7, "at once"], "rev-vdW-DF2": [12.3, "at once", "at once", "at once"], "optB88-vdW": [8.5, 10.2, 11.3, 12.1], "HSE06-D3(BJ)": [9.2, 10.8, 11.8, 12.5], "ωB97M-V": [10.1, 11.5, 12.4, 13.0], "spread": [3.8, null, null, null]}}, "log10_share_of_sites_taken_if_it_did_not_react": {"r²SCAN+rVV10": [-6.3, -7.6, -8.5, -9.2], "rev-vdW-DF2": [-8.1, -9.1, -9.8, -10.2], "optB88-vdW": [-4.3, -6.1, -7.2, -8.0], "HSE06-D3(BJ)": [-5.1, -6.6, -7.7, -8.4], "ωB97M-V": [-5.9, -7.3, -8.2, -8.9], "spread": [3.8, 3.0, 2.6, 2.2]}}, "reactions": [{"equation": "Mo(CO)₆ → Mo(CO)₅* + CO", "vibrations": "calculated", "over_its_transition_state_from_the_bound_molecule": {"log10_prefactor_per_second_at_250_C": 13.4, "arrhenius_activation_energy_eV_at_250_C": {"r²SCAN+rVV10": 1.3, "rev-vdW-DF2": 1.29, "optB88-vdW": 1.23, "HSE06-D3(BJ)": 1.29, "ωB97M-V": 1.27}, "log10_rate_constant_per_second": {"r²SCAN+rVV10": [-2.1, 0.8, 2.8, 4.3], "rev-vdW-DF2": [-1.9, 1.0, 3.0, 4.4], "optB88-vdW": [-1.3, 1.5, 3.4, 4.8], "HSE06-D3(BJ)": [-2.0, 0.9, 2.9, 4.4], "ωB97M-V": [-1.8, 1.1, 3.1, 4.5], "spread": [0.8, 0.7, 0.6, 0.5]}}, "log10_reverse_rate_constant_per_second": {"r²SCAN+rVV10": [7.4, 8.4, 9.0, 9.5], "rev-vdW-DF2": [7.3, 8.3, 8.9, 9.4], "optB88-vdW": [7.7, 8.6, 9.2, 9.6], "HSE06-D3(BJ)": [7.1, 8.1, 8.7, 9.2], "ωB97M-V": [6.7, 7.8, 8.5, 9.0], "spread": [1.0, 0.8, 0.7, 0.6]}, "desorption_of_its_by_product": {"log10_prefactor_per_second_at_250_C": 15.0, "arrhenius_activation_energy_eV_at_250_C": {"r²SCAN+rVV10": 0.25, "rev-vdW-DF2": 0.22, "optB88-vdW": 0.28, "HSE06-D3(BJ)": 0.26}, "log10_rate_constant_per_second": {"r²SCAN+rVV10": [12.0, 12.6, 13.0, "at once"], "rev-vdW-DF2": [12.4, 12.9, "at once", "at once"], "optB88-vdW": [11.7, 12.4, 12.8, 13.1], "HSE06-D3(BJ)": [12.0, 12.6, 13.0, "at once"], "ωB97M-V": [12.6, "at once", "at once", "at once"], "spread": [0.9, null, null, null]}}, "log10_chance_that_a_colliding_molecule_reacts_before_it_leaves": {"r²SCAN+rVV10": [-12.7, -11.0, -9.8, -9.0], "rev-vdW-DF2": [-14.3, -12.3, -10.9, -9.9], "optB88-vdW": [-9.9, -8.7, -7.9, -7.3], "HSE06-D3(BJ)": [-11.3, -9.9, -8.9, -8.1], "ωB97M-V": [-11.8, -10.3, -9.3, -8.5], "spread": [4.4, 3.6, 3.0, 2.6]}, "log10_rate_per_site_per_second_if_it_were_the_only_reaction": {"r²SCAN+rVV10": [-8.5, -6.8, -5.7, -4.9], "rev-vdW-DF2": [-10.1, -8.2, -6.8, -5.8], "optB88-vdW": [-5.7, -4.6, -3.8, -3.2], "HSE06-D3(BJ)": [-7.1, -5.7, -4.8, -4.1], "ωB97M-V": [-7.6, -6.2, -5.2, -4.4], "spread": [4.4, 3.6, 3.0, 2.6]}}, {"equation": "Mo(CO)₆ → MoC₆O₆*, with new covalent bonds", "note": "By r²SCAN+rVV10 at 250 °C its product mostly falls back, so its rate rests on the assumed further step, and would be higher if that is quicker.", "vibrations": "calculated and estimated", "over_its_transition_state_from_the_bound_molecule": {"log10_prefactor_per_second_at_250_C": 13.4, "log10_rate_constant_per_second": {"r²SCAN+rVV10": [-3.2, 0.0, 2.1, 3.7], "rev-vdW-DF2": [-3.6, -0.4, 1.8, 3.4], "optB88-vdW": [-4.7, -1.3, 1.1, 2.8], "HSE06-D3(BJ)": [-4.9, -1.4, 1.0, 2.7], "ωB97M-V": [-5.6, -2.0, 0.5, 2.3], "spread": [2.4, 2.0, 1.6, 1.4]}}, "log10_rate_per_site_per_second_if_it_were_the_only_reaction": {"r²SCAN+rVV10": [-9.7, -9.9, -10.4, -10.7], "rev-vdW-DF2": [-12.6, -12.6, -12.7, -12.7], "optB88-vdW": [-10.4, -10.9, -11.2, -11.4], "HSE06-D3(BJ)": [-9.9, -9.0, -9.6, -10.0], "ωB97M-V": [-12.1, -12.2, -12.3, -12.4], "spread": [2.9, 3.6, 3.1, 2.7]}}]}, "run_times": ["placing of the adsorbate's starts, by geometry alone: 3 s on 4 vCPUs (Intel Xeon).", "relaxations with a learned potential, and not DFT, 2 runs (108 atoms): 3 to 51 s each on one shared H100.", "anneals by molecular dynamics, and relaxations with a learned potential, and not DFT, 3 runs (106 to 108 atoms): 17 to 63 s each on one shared H100.", "search for poses with the learned potential PET-MAD-S 1.6.0 and D3 (108 atoms): 1,259 s on 16 vCPUs (Intel Xeon).", "r²SCAN+rVV10 relaxation, with the learned potential PET-MAD choosing the steps, 12 runs (95 to 108 atoms): 48 to 241 s each on 16 vCPUs (AMD EPYC, Intel Xeon).", "r²SCAN+rVV10 single point, with a search for lower electronic states, 14 runs (95 to 108 atoms): 43 to 337 s each on 16 vCPUs (AMD EPYC, Intel Xeon).", "r²SCAN+rVV10 relaxation of a molecule in the DFT code, with the learned potential PET-MAD choosing the steps, 2 runs (2 to 13 atoms): 38 to 85 s each on 8 vCPUs (AMD EPYC, Intel Xeon).", "r²SCAN+rVV10 single point of a molecule in the DFT code, with a search for lower electronic states, 2 runs (2 to 13 atoms): 45 to 46 s each on 8 vCPUs (AMD EPYC, Intel Xeon).", "search for the step's paths with the learned potential PET-MAD and D3(BJ) (108 atoms): 3,397 s on 16 vCPUs (AMD EPYC).", "first guesses at the step's saddles with the learned potential PET-MAD and D3(BJ) (108 atoms): 591 s on 16 vCPUs (AMD EPYC).", "searches for saddles and their ends with a learned potential, and not DFT, 3 runs (108 atoms): 49 to 268 s each on one shared H100.", "turning groups about their bonds, with no energies: 3 s on 4 vCPUs (AMD EPYC).", "checks of the proposed structures with the learned potential PET-MAD and D3(BJ) (108 atoms): 301 s on 8 vCPUs (AMD EPYC).", "r²SCAN+rVV10 search for saddles and their ends in the DFT code, with the learned potential PET-MAD choosing the steps, 2 runs (108 atoms): 760 to 2,119 s each on 32 vCPUs (AMD EPYC, Intel Xeon).", "rev-vdW-DF2 single point of a molecule in the DFT code, with a search for lower electronic states, 2 runs (2 to 13 atoms): 25 to 27 s each on 8 vCPUs (AMD EPYC, Intel Xeon).", "optB88-vdW single point of a molecule in the DFT code, with a search for lower electronic states, 2 runs (2 to 13 atoms): 25 to 27 s each on 8 vCPUs (AMD EPYC, Intel Xeon).", "HSE06-D3(BJ) single point of a molecule in the DFT code, with a search for lower electronic states (13 atoms): 9 s on one H200.", "ωB97M-V single point of a molecule in the DFT code, with a search for lower electronic states (13 atoms): 17 s on one H200.", "HSE06-D3(BJ) single point of a molecule in the DFT code, with a search for lower electronic states (2 atoms): 27 s on 8 vCPUs (Intel Xeon).", "ωB97M-V single point of a molecule in the DFT code, with a search for lower electronic states (2 atoms): 71 s on 8 vCPUs (Intel Xeon).", "rev-vdW-DF2 single point, with a search for lower electronic states, 2 runs (95 to 108 atoms): 133 to 182 s each on 16 vCPUs (Intel Xeon).", "optB88-vdW single point, with a search for lower electronic states, 2 runs (95 to 108 atoms): 40 to 66 s each on 16 vCPUs (AMD EPYC, Intel Xeon).", "HSE06-D3(BJ) single point, with a search for lower electronic states, 2 runs (95 to 108 atoms): 174 to 437 s each on 16 vCPUs (AMD EPYC, Intel Xeon).", "ωB97M-V single point, with a search for lower electronic states, 2 runs (95 to 108 atoms): 436 to 1,857 s each on 16 vCPUs (AMD EPYC, Intel Xeon).", "rev-vdW-DF2 single points on 4 structures in the DFT code, with a search for lower electronic states (108 atoms): 424 s on 16 vCPUs (Intel Xeon).", "optB88-vdW single points on 4 structures in the DFT code, with a search for lower electronic states (108 atoms): 430 s on 16 vCPUs (Intel Xeon).", "HSE06-D3(BJ) single points on 4 structures in the DFT code, with a search for lower electronic states (108 atoms): 1,299 s on 16 vCPUs (Intel Xeon).", "ωB97M-V single points on 4 structures in the DFT code, with a search for lower electronic states (108 atoms): 5,461 s on 16 vCPUs (Intel Xeon).", "rev-vdW-DF2 single points on 3 structures in the DFT code, with a search for lower electronic states (108 atoms): 130 s on 16 vCPUs (AMD EPYC).", "optB88-vdW single points on 3 structures in the DFT code, with a search for lower electronic states (108 atoms): 123 s on 16 vCPUs (AMD EPYC).", "HSE06-D3(BJ) single points on 3 structures in the DFT code, with a search for lower electronic states (108 atoms): 556 s on 16 vCPUs (AMD EPYC).", "ωB97M-V single points on 3 structures in the DFT code, with a search for lower electronic states (108 atoms): 1,651 s on 16 vCPUs (AMD EPYC).", "r²SCAN+rVV10 force constants by finite differences in the DFT code, 6 runs (95 to 108 atoms): 179 to 2,413 s each on 16 vCPUs (AMD EPYC, Intel Xeon).", "r²SCAN+rVV10 force constants by finite differences in the DFT code, 2 runs (2 to 13 atoms): 30 to 432 s each on 8 vCPUs (AMD EPYC)."]}